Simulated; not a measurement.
{"formula": "RbAgHfTeSeS", "space_group": "P2_1/m", "property": "plasma frequency and Fermi velocity", "method": {"name": "r²SCAN+rVV10", "program": "The DFT code and BoltzTraP2 26.3.1", "known_error": "In our tests on 28 metals, its plasma frequencies missed the measured ones by 13% in the median and were mostly too high, most of all in the magnets Fe and FeSn, at 1.7 and 2.6 times the measured."}, "notes": ["BoltzTraP2 interpolated the bands from 468 irreducible k-points. The sums over the Fermi surface are at 300 K, without spin–orbit coupling. The plasma frequency is Drude's, unscreened. All electrons are taken to have one mean free path λ, which isn't calculated. Correlations that make electrons heavier are left out.", "The remaining notes are on the crystal's structure and ground state.", "r²SCAN+rVV10 puts Cu's and Ag's filled d levels too high, so such a compound's gap is typically 0.6 to 1.1 eV too narrow, and can close."], "caution": "Some of these results are doubtful; see the notes after them.", "values": {"plasma_frequency_eV": 0.42, "rms_fermi_velocity_1e5_m_per_s": 1.87, "resistivity_times_mean_free_path_1e-16_ohm_m2": 572, "lowest_plasma_frequency_eV": 0.17, "highest_plasma_frequency_eV": 0.65, "resistivity_times_mean_free_path_along_best_axis_1e-16_ohm_m2": 263, "resistivity_times_mean_free_path_along_worst_axis_1e-16_ohm_m2": null}, "structure": {"cell": {"a": 8.568, "b": 3.944, "c": 10.179, "beta": 111}, "sites": [["Rb", "2e", 0.2375, 0.25, 0.2483], ["Ag", "2e", 0.0699, 0.25, 0.6047], ["Hf", "2e", 0.674, 0.25, 0.146], ["Te", "2e", 0.7161, 0.25, 0.4372], ["Se", "2e", 0.1183, 0.25, 0.8738], ["S", "2e", 0.5332, 0.25, 0.8771]], "relaxed_in": "r²SCAN+rVV10", "starting_structure": "a calculated one from the Open Quantum Materials Database"}, "ground_state": {"method": "r²SCAN+rVV10", "program": "dft", "energy_above_hull_meV_per_atom": 0, "magnetic_order": "none"}, "notes_on_the_results": {"notes": ["The plasma frequency is 0.65 eV along b, 0.29 at 15° from [101] and 0.17 at 4° from [10−1], with a root mean square of 0.42. On their own k-mesh, these sums have 0.052 states per eV and atom at the Fermi level.", "The resistivity times λ is 263 × 10⁻¹⁶ Ω m² along b, 1000 at 19° from the normal to the bc plane and 2300 at 19° from c, with a harmonic mean of 572. A product of over 999 isn't given as a value, since it is only rough, and the k-mesh's noise can make it far too low.", "A plasma frequency under 0.2 eV may be mostly the k-mesh's noise.", "In this method it has few carriers, whose number rests on a slight overlap of the bands, so these figures are only rough."]}, "run_times": {"this_property": ["r²SCAN+rVV10 single point with band energies, 5 runs (12 atoms, 140 k-points): from 19 s (bands at 72 k-points) to 39 s (bands at 320 k-points) on 16 vCPUs (Intel Xeon), summing to 2.6 min.", "BoltzTraP2, band interpolation and Boltzmann transport, 3 runs (12 atoms, 3 bands): from 3 s (72 irreducible k-points) to 4 s (468 irreducible k-points) on 4 vCPUs (AMD EPYC), summing to 10 s.", "Together these used 42 vCPU-minutes."]}}